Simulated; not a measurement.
{"formula": "CuMg30MnO32", "space_group": "P4/mmm", "property": "magnetic ground state among collinear orders", "method": {"name": "r²SCAN+U (U = 1.7 eV on Mn)", "program": "dft", "known_error": "On oxides and halides with a U in our tests, it told rightly whether a magnet has a net moment or is an antiferromagnet in 158 of 184, missed measured ordered moments by 0.3 μB on average, and gave an order to 10 of 11 that really have none. Its competing phases and elements may have used any of our builds. Put on one zero, their energies agreed within 0.13 meV per atom in nine of ten, but about one magnetic run in fifty ended in another state."}, "notes": ["The moments are spins alone, and a site's is that within a sphere whose radius is about 0.4 of its atom's shortest bond.", "A label such as O2 counts that element's sites, in the structure's order.", "r²SCAN binds monovalent Cu in oxides too weakly against divalent Cu and the metal, by about 0.1 eV for each Cu atom in our test against measurement. So it makes Cu₂O unstable against CuO and Cu, though the real one is stable."], "caution": "Some of these results are doubtful; see the notes after them.", "values": {"magnetic_order": "ferrimagnetic", "kind_of_order_is_decided_in_this_method": false, "net_moment_μB_per_formula_unit": 4.0, "magnetisation_T": 0.078, "site_moments_μB": {"Cu": -0.66, "Mn": 4.18, "O2": 0.04, "O4": -0.07, "O6": 0.04}, "list_of_orders": [{"order": "the ground state's order (spins opposed in all of the Cu–Mn pairs at 5.94 Å and none of the Cu–Cu pairs at 8.48 Å)", "energy_meV_per_magnetic_atom": -11.5}, {"order": "spins opposed in all of the Cu–Mn pairs at 5.94 Å and all of the Cu–Cu pairs at 8.48 Å", "energy_meV_per_magnetic_atom": -11.5}, {"order": "spins opposed in half of the Cu–Mn pairs at 5.94 Å and none of the Cu–Cu pairs at 8.48 Å", "energy_meV_per_magnetic_atom": -6.4}, {"order": "parallel spins", "energy_meV_per_magnetic_atom": 0}]}, "structure": {"cell": {"a": 8.406, "c": 8.476}, "sites": [["Cu", "1a", 0, 0, 0], ["Mg", "1b", 0, 0, 0.5], ["Mg", "1d", 0.5, 0.5, 0.5], ["Mg", "2e", 0, 0.5, 0.5], ["Mg", "2f", 0, 0.5, 0], ["Mg", "4j", 0.2483, 0.2483, 0], ["Mg", "4k", 0.2499, 0.2499, 0.5], ["Mg", "8s", 0.2478, 0, 0.2511], ["Mg", "8t", 0.2487, 0.5, 0.2512], ["Mn", "1c", 0.5, 0.5, 0], ["O", "2g", 0, 0, 0.2628], ["O", "2h", 0.5, 0.5, 0.2563], ["O", "4i", 0, 0.5, 0.2493], ["O", "4l", 0.2468, 0, 0], ["O", "4m", 0.2521, 0, 0.5], ["O", "4n", 0.2434, 0.5, 0], ["O", "4o", 0.2494, 0.5, 0.5], ["O", "8r", 0.2501, 0.2501, 0.2492]], "relaxed_in": "r²SCAN+U (U = 1.7 eV on Mn)", "starting_structure": "a calculated one from the Materials Project"}, "ground_state": {"method": "r²SCAN+U", "program": "dft", "energy_above_hull_meV_per_atom": 21}, "notes_on_the_results": {"notes": ["By their coarse meshes of k-points, the list's energies can be several meV off.", "The magnetic order is undecided, since the lowest states are too close to rank with confidence. One of them has opposed spins and no net moment, and the values are for another. Spins are opposed in all of the Cu–Mn pairs at 5.94 Å and in none of the Cu–Cu pairs at 8.41 Å.", "This is the lowest state found from eight collinear starts. The list's distances and energies, per Cu or Mn atom, are from rougher runs with fewer k-points, on the structure relaxed from parallel spins. With the two compared states relaxed and with the full k-points, this state lies 12.6 meV per Cu or Mn atom below parallel spins. The list leaves out further states, from −6.4 up.", "The crystal has moments on Cu, which has no U, and in our tests on such compounds the gap in r²SCAN+U was typically a third of HSE06's."]}}